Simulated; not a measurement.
{"formula": "Sc3Rh2Si3", "space_group": "Cmcm", "property": "electric field gradients and quadrupole couplings", "method": {"name": "r²SCAN", "program": "dft", "known_error": "In our tests on 74 crystals, 83 quadrupole couplings of various elements lay typically 10% from the measured ones, and within 25% four times in five, though small ones can be far off."}, "notes": ["The gradients are for atoms at rest. Vzz is the tensor's principal value of largest size. A coupling is the size of eQVzz/h, for the isotope's tabulated quadrupole moment Q (Stone, IAEA, INDC(NDS)-0833, 2021). A site's number counts its element's sites in the structure's order."], "caution": "Some of these results are doubtful; see the notes after them.", "values": {"sites": {"Sc1": {"Vzz_1e21_V_per_m2": -3.28, "asymmetry": 0.18, "Vzz_axis": "along c (towards a neighbouring Si)", "isotope": "45Sc", "quadrupole_coupling_size_MHz": 17.4, "highest_NQR_line_MHz": 3.72}, "Sc2": {"Vzz_1e21_V_per_m2": -0.52, "asymmetry": 0.53, "Vzz_axis": "at 58° to its shortest bond (to Si)", "isotope": "45Sc", "quadrupole_coupling_size_MHz": 2.77, "highest_NQR_line_MHz": 0.575}, "Rh": {"Vzz_1e21_V_per_m2": 4.67, "asymmetry": 0.99}, "Si1": {"Vzz_1e21_V_per_m2": -1.6, "asymmetry": 0.63}, "Si2": {"Vzz_1e21_V_per_m2": -2.06, "asymmetry": 0.64}}}, "structure": {"cell": {"a": 4.016, "b": 10.224, "c": 12.992}, "sites": [["Sc", "4c", 0, 0.1507, 0.25], ["Sc", "8f", 0, 0.4235, 0.1147], ["Rh", "8f", 0, 0.2842, 0.5837], ["Si", "4c", 0, 0.8433, 0.25], ["Si", "8f", 0, 0.1064, 0.0407]], "relaxed_in": "r²SCAN", "starting_structure": "a calculated one from the Open Quantum Materials Database"}, "ground_state": {"method": "r²SCAN", "program": "dft", "energy_above_hull_meV_per_atom": 17, "magnetic_order": "none"}, "notes_on_the_results": {"notes": ["At Rh, Si1 and Si2, a coarser mesh of k-points may change the gradient by up to a quarter, or by 0.04 × 10²¹ V/m² where it is small.", "Where the asymmetry is near 1, Vzz's sign and axis say little."]}, "run_times": {"this_property": ["r²SCAN single point with electric field gradients, 2 runs (16 atoms): 13 s (384 k-points) and 22 s (768 k-points) on 16 vCPUs (AMD EPYC)."]}}